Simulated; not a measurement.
{"formula": "BaRu4Ge4", "space_group": "I4/m", "property": "relaxed structure and formation energy", "method": {"name": "r²SCAN", "program": "dft", "known_error": "On alloys and other crystals with few anions or none in our tests, it missed measured formation enthalpies by 0.05 eV per atom and volumes by 1.5% on average. Its competing phases and elements may have used any of our builds. Put on one zero, their energies agreed within 0.13 meV per atom in nine of ten, but about one magnetic run in fifty ended in another state."}, "notes": ["A learned potential took the relaxation's first steps, and DFT finished it. No distortion of lower symmetry was looked for, except any that an order of spins or orbitals brings, so the crystal may be unstable against one.", "The hull is built from a list of measured and predicted phases of these elements, in the same method. Most of those were relaxed by a learned potential and then loosely by DFT, which in a few left the potential's cell as it was.", "In our tests the cohesive energies of 22 transition metals missed by 0.4 eV per atom on average, and a compound carries its elements' errors in proportion.", "The states at the Fermi level are averaged over about 0.1 eV.", "The formation energy is relative to bcc Ba, hcp Ru and diamond Ge.", "Our list of phases has no other structure of this formula, so none was compared."], "structure": {"cell": {"a": 8.675, "c": 4.398}, "sites": [["Ba", "2a", 0, 0, 0], ["Ru", "8h", 0.1183, 0.4007, 0], ["Ge", "8h", 0.2187, 0.6607, 0]], "relaxed_in": "r²SCAN", "before_relaxation": {"source": "a calculated one from the Alexandria database", "space_group": "I4/m", "cell": {"a": 8.751, "c": 4.44}, "sites": [["Ba", "2a", 0, 0, 0], ["Ru", "8h", 0.1177, 0.4004, 0], ["Ge", "8h", 0.2193, 0.6605, 0]]}}, "values": {"formation_energy_eV_per_atom": -0.341, "energy_above_hull_meV_per_atom": 78, "cohesive_energy_eV_per_atom": 5.09, "band_gap_eV": 0.0, "states_at_fermi_level_per_eV_per_atom": 0.31, "unenhanced_sommerfeld_coefficient_mJ_per_K2_per_mol_of_atoms": 0.73, "density_g_per_cm3": 8.35, "volume_Å3_per_atom": 18.39, "magnetic_order": "none", "dimensions_of_bonding": 3, "is_polar": false, "nearest_neighbours_Å": {"Ru–Ge": 2.42, "Ba–Ge": 3.5}, "neighbours": {"Ba": "12 Ge (4 at 3.50 and 8 at 3.57 Å) and 4 Ru at 3.62 Å", "Ru": "5 Ge (4 at 2.42 to 2.48 and 1 at 2.97 Å), 5 Ru (1 at 2.68 and 4 at 2.90 Å) and 1 Ba at 3.62 Å", "Ge": "5 Ru (4 at 2.42 to 2.48 and 1 at 2.97 Å), 2 Ge at 2.74 Å and 3 Ba (1 at 3.50 and 2 at 3.57 Å)"}, "lowest_mixture_of_other_formulas": [{"formula": "BaRu2Ge2", "space_group": "Fddd", "share_of_atoms": 0.556, "formation_energy_eV_per_atom": -0.538, "structure_is_from": "the Materials Project"}, {"formula": "Ru2Ge3", "space_group": "Pbcn", "share_of_atoms": 0.37, "formation_energy_eV_per_atom": -0.326, "structure_is_from": "the Materials Project"}, {"formula": "Ru", "share_of_atoms": 0.074}], "energy_above_that_mixture_meV_per_atom": 78}, "notes_on_the_results": {"notes": ["No lower state came from starting with parallel spins."]}, "run_times": {"relaxation_and_ground_state": ["The learned potential PET-MAD, first guess at the structure, which DFT may not use (9 atoms): 11 s on 4 vCPUs (AMD EPYC).", "r²SCAN single point, 5 runs (9 atoms): from 10 s (180 k-points, light settings) to 30 s (648 k-points) on 4 vCPUs (Intel Xeon), summing to 91 s.", "r²SCAN relaxation (9 atoms, 320 k-points, 7 steps): 13 s on 16 vCPUs (Intel Xeon).", "r²SCAN single point with band energies (9 atoms, 320 k-points, bands at 193 k-points): 18 s on 16 vCPUs (Intel Xeon).", "Together these used 15 vCPU-minutes."]}}